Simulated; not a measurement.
{"formula": "SrLaMnSnO6", "space_group": "P1", "property": "refractive index and optical absorption", "method": {"name": "r²SCAN+U by independent particles, moved to HSE06's gap, without excitons, local fields, phonons or spin–orbit coupling", "program": "dft", "known_error": "We have no test on magnets, and in our tests on 54 other crystals with direct gaps over 1.2 eV, it missed the refractive index measured below the gap by 3% on average."}, "notes": ["The onsets share the error of HSE06's gap. In our tests on 44 magnetic insulators of 3d metals, HSE06 missed the measured gap, mostly an edge of absorption, by 0.7 eV on average, and was usually too wide.", "The remaining notes are on the crystal's structure and ground state.", "In our tests on oxides, the gap in r²SCAN with a U missed measured ones by 0.5 eV on average, and was about as often too wide as too narrow.", "r²SCAN+U can choose the wrong magnetic order, or give one to a crystal that really has none.", "With a U, an order of the d orbitals can distort a crystal far more than it really does."], "caution": "Some of these results are doubtful; see the notes after them.", "values": {"refractive_index_at_long_wavelengths": 2.1, "electronic_permittivity": 4.39, "refractive_index_at_589_nm": 2.19, "refractive_index_at_589_nm_by_polarisation": {"at 50° from a": 2.15, "at 42° from a": 2.21, "at 34° from b": 2.21}, "birefringence_at_long_wavelengths": 0.07, "birefringence_at_589_nm": 0.061, "abbe_number": null, "onset_of_direct_absorption_at_1_per_μm_eV": 2.69, "onset_above_band_gap_eV": 0.46, "onset_of_direct_absorption_at_10_per_μm_eV": 2.9, "direct_absorption_at_589_nm_per_μm": 0, "efficiency_of_an_ideal_solar_cell_0.5_μm_thick_by_direct_absorption_percent": 7.2}, "structure": {"cell": {"a": 5.713, "b": 5.761, "c": 7.825, "alpha": 89.38, "beta": 89.6, "gamma": 86.27}, "sites": [["Sr", "1a", 0, 0, 0], ["Sr", "1a", 0.4937, 0.5571, 0.5018], ["La", "1a", 0.007, 0.0736, 0.5006], ["La", "1a", 0.5118, 0.4932, 0.0029], ["Mn", "1a", 0.0031, 0.5335, 0.2507], ["Mn", "1a", 0.5003, 0.0294, 0.752], ["Sn", "1a", 0.5024, 0.0269, 0.2519], ["Sn", "1a", 0.9996, 0.536, 0.7509], ["O", "1a", 0.0853, 0.547, 0.0091], ["O", "1a", 0.1976, 0.8096, 0.7095], ["O", "1a", 0.2226, 0.8342, 0.2926], ["O", "1a", 0.2753, 0.3218, 0.289], ["O", "1a", 0.284, 0.2998, 0.7089], ["O", "1a", 0.4324, 0.0579, 0.9928], ["O", "1a", 0.5854, 0.0141, 0.5105], ["O", "1a", 0.7011, 0.7521, 0.7968], ["O", "1a", 0.7178, 0.7298, 0.2085], ["O", "1a", 0.7686, 0.2383, 0.2153], ["O", "1a", 0.7869, 0.2708, 0.7899], ["O", "1a", 0.9311, 0.5114, 0.4916]], "relaxed_in": "r²SCAN+U (U = 1.7 eV on Mn)", "starting_structure": "a calculated one from the Alexandria database"}, "ground_state": {"method": "r²SCAN+U", "program": "dft", "energy_above_hull_meV_per_atom": 33, "magnetic_order": "ferromagnetic"}, "notes_on_the_results": {"notes": ["Every transition is moved up by 1.21 eV, which makes the least direct gap 2.37 eV, as in HSE06. The band gap in HSE06 is 2.23 eV, and without phonons nothing is absorbed between the two.", "The transition across r²SCAN+U's least direct gap, at Γ, is forbidden or nearly so: its Kane energy 2|p|²/m is under 0.01 eV. No transition at that point up to 3.0 eV higher has a mean Kane energy of 1 eV.", "Direct absorption that is under 1 per μm, but can still matter in a thick piece, begins at the least direct gap of 2.37 eV.", "Some polarisation reaches 1 per μm at 2.67 eV, and at 2.86 eV all of them do, a spread of 0.19 eV. The first polarisation lies at 39° from b and the last along c, 90° apart.", "Up to 9 eV, the mean ε₂, smoothed, has peaks of 2.0 at 3.0 eV, 2.1 at 4.6 eV and 4.7 at 7.0 eV.", "The mean index rises by 0.1381 from 656 to 486 nm, for an Abbe number of 8.6, which doesn't count, since the crystal absorbs at or near those wavelengths.", "Sunlight (AM1.5G) offers 10.1 mA/cm² above the band gap of 2.23 eV, of which a film 500 nm thick on a mirror, with no reflection at its front, absorbs 4.1 by direct transitions. With only the radiative loss of a perfect absorber with that gap, a film's efficiency would be 7.2%. That is as uncertain as the absorption near the edge.", "The shift exceeds the gap that it corrects, so the strength of the absorption near the edge is uncertain. Where that absorption is strong, the index is uncertain too, even at long wavelengths. In a magnet one shift for all transitions is crude, and those within an ion's own shell, which colour many such crystals, are missing. r²SCAN+U misplaces the f levels of La, so the transitions from or to them are unreliable.", "The remaining notes are on the crystal's structure and ground state.", "The crystal's relaxation began in space group Pc with 20 atoms in the primitive cell, and didn't keep that symmetry.", "The gap depends on the magnetic order: on the k-points of the final runs in r²SCAN+U, an order with opposed spins at +3.6 meV per Mn has a gap about 0.6 eV wider than the given order's."]}, "run_times": {"this_property": ["HSE06 single point with band energies (20 atoms, 36 k-points, bands at 7 k-points, spin-polarised): 2.1 min on 16 vCPUs (AMD EPYC).", "r²SCAN+U single point with independent-particle optics, 2 runs (20 atoms, 150 k-points, spin-polarised): 2.7 min (1 k-point for the optics, 70 empty bands) and 34 min (101 empty bands) on 16 vCPUs (AMD EPYC).", "Together these used 10 vCPU-hours."]}}